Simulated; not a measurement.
{"formula": "Ag2Ga2TeS3", "space_group": "C2", "property": "point defect", "of": {"defect": "F on Te's site"}, "method": {"name": "HSE06 supercell at one k-point, with the atoms held where r²SCAN left them after a search in PBEsol, and corrected for its size", "program": "VASP 6.6.1, with our DFT code for the band gap and the permittivities, and pydefect 0.10.1 for the correction"}, "notes": ["Charges from +1 to −1 were calculated, in a supercell of 48 atoms whose images lie 10.7 Å apart. There, at one mean-value k-point, away from Γ, VASP relaxed nine defect structures with PBEsol, and then, with r²SCAN, the best at each charge that the defect held. A relaxation stops, often at its first step in the second functional, once it is predicted to gain under 4 meV more in the first or 8 meV in the second, and that gain is counted. One that runs out of steps may have up to 50 meV left. The size correction (after Kumagai and Oba) uses a static permittivity of 9.7 to 10.4 by axis.", "Only the nearest neighbours are listed, so longer bonds may be left out.", "The remaining notes are on the crystal's structure and ground state.", "r²SCAN puts Cu's and Ag's filled d levels too high, so such a compound's gap is typically 0.6 to 1.1 eV too narrow, and can close."], "values": {"host_band_gap_eV": 1.92, "stable_charges": [1, -1], "transition_levels": [{"charges": "+1/-1", "above_valence_band_eV": 1.53, "below_conduction_band_eV": 0.38}]}, "structure": {"cell": {"a": 12.124, "b": 5.797, "c": 6.044, "beta": 117.53}, "sites": [["Ag", "4c", 0.143, 0, 0.8735], ["Ga", "4c", 0.1292, 0.4557, 0.3928], ["Te", "2a", 0, 0.703, 0], ["S", "2b", 0, 0.2462, 0.5], ["S", "4c", 0.2492, 0.7123, 0.7033]], "relaxed_in": "r²SCAN", "starting_structure": "a calculated one, made by putting other elements into a structure from the Materials Project or the Crystallography Open Database and relaxing it with the learned potential PET-OMat"}, "ground_state": {"method": "r²SCAN", "program": "our DFT code", "energy_above_hull_meV_per_atom": 25, "magnetic_order": "none"}, "notes_on_the_results": {"notes": ["VASP then ran HSE06 on four of the defect's structures and on the perfect cell, with the atoms held. Those are the states that were stable in r²SCAN or might become so, and the hybrid hasn't tested any other charge. The valence-band top is the perfect cell's highest level, moved by r²SCAN's step from its k-point to the true top, and the gap of 1.9 eV is HSE06's by our DFT code. These values leave out spin–orbit coupling, which narrows the ground state's gap by 0.02 eV.", "As the Fermi level rises through the gap, the defect's charge goes from +1 to −1. (+1/−1) lies 1.53 eV above the valence-band top and 0.38 eV below the conduction-band bottom. It takes more than one electron at once (negative U), and there the charge 0 lies 0.24 eV higher.", "Counting from the valence-band top, the study from r²SCAN's energies, in the same gap, has (+1/−1) at 1.44 eV.", "At a charge of +1, it has 2 Ga at 2.01 Å, where Te had 2 Ga at 2.59 Å and 2 Ag at 2.79 Å (of which 2 Ag are now 3.91 Å away), and lies 1.0 Å off the site. At a charge of −1, it has 1 Ga at 1.83 Å and 2 Ag at 2.76 to 2.80 Å, where Te had 2 Ga at 2.59 Å and 2 Ag at 2.79 Å (of which 1 Ga is now 2.88 Å away), and lies 1.1 Å off the site, and one Ag atom has moved 0.9 Å towards the defect's site."], "on_the_method": {"known_error": "Twenty donors' levels were 0.13 eV from measured ones on average, but the eight deeper than 0.1 eV were 0.3 off and the worst 1.2."}}, "run_times": {"this_property": ["Our DFT code, r²SCAN single point (8 atoms, 60 k-points): 7 s on 4 vCPUs (Intel Xeon).", "Our DFT code, HSE06 single point with band energies (8 atoms, 75 k-points, bands at 3 k-points): 1.9 min on 16 vCPUs (Intel Xeon).", "Our DFT code, r²SCAN single point with band energies (8 atoms, 5×5×5 k-mesh, bands at 4 k-points): 16 s on 4 vCPUs (Intel Xeon).", "Our DFT code, r²SCAN DFPT Γ-point phonons, permittivity and Born charges with their ground state (8 atoms, 120 k-points, 8×8×8 k-mesh for the density and further k-points of its own for the field's response): 99 s on 16 vCPUs (AMD EPYC).", "pydefect, finite-size charge corrections, 13 runs: 2 to 3 s each on 4 vCPUs, summing to 34 s.", "Its runs, timed or not, include those on the perfect crystal, and the semilocal search for the defect's structures."]}}